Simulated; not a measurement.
{"formula": "FePO4", "space_group": "P-1", "property": "electric field gradients and quadrupole couplings", "method": {"name": "r²SCAN+U (U = 2.5 eV on Fe)", "program": "dft", "known_error": "In our tests on 74 crystals, none a known magnet or with a U, 83 quadrupole couplings lay typically 10% from the measured ones, but small ones can be far off, and in four salts with nearly degenerate d orbitals Fe's Mössbauer splittings were mostly 1.6 to 3 times too large."}, "notes": ["The gradients are for atoms at rest. Vzz is the tensor's principal value of largest size. A coupling is the size of eQVzz/h, for the isotope's tabulated quadrupole moment Q (Stone, IAEA, INDC(NDS)-0833, 2021). A site's number counts its element's sites in the structure's order.", "The gradients are those of the magnetic state, whose order, uneven filling of the orbitals or slight distortion can give a site a gradient or an asymmetry that the structure's symmetry forbids. Where it makes a site's atoms differ, the largest is given. An NQR line leaves out the hyperfine field of that order, which would split it.", "The remaining notes are on the crystal's structure and ground state.", "In our tests on oxides, the gap in r²SCAN with a U missed measured ones by 0.5 eV on average, and was about as often too wide as too narrow.", "r²SCAN+U can choose the wrong magnetic order, or give one to a crystal that really has none."], "values": {"sites": {"Fe": {"Vzz_1e21_V_per_m2": 2.15, "asymmetry": 0.35}, "P": {"Vzz_1e21_V_per_m2": 1.65, "asymmetry": 0.41}, "O1": {"Vzz_1e21_V_per_m2": 10.0, "asymmetry": 0.23, "Vzz_axis": "towards a neighbouring P", "isotope": "17O", "quadrupole_coupling_size_MHz": 6.22, "highest_NQR_line_MHz": 1.85}, "O2": {"Vzz_1e21_V_per_m2": 8.79, "asymmetry": 0.74, "Vzz_axis": "towards a neighbouring P", "isotope": "17O", "quadrupole_coupling_size_MHz": 5.44, "highest_NQR_line_MHz": 1.5}, "O3": {"Vzz_1e21_V_per_m2": 9.74, "asymmetry": 0.27, "Vzz_axis": "towards a neighbouring P", "isotope": "17O", "quadrupole_coupling_size_MHz": 6.03, "highest_NQR_line_MHz": 1.78}, "O4": {"Vzz_1e21_V_per_m2": 9.4, "asymmetry": 0.32, "Vzz_axis": "at 13° to its shortest bond (to P)", "isotope": "17O", "quadrupole_coupling_size_MHz": 5.82, "highest_NQR_line_MHz": 1.71}}}, "structure": {"cell": {"a": 5.271, "b": 5.309, "c": 6.329, "alpha": 73.98, "beta": 86.1, "gamma": 66.71}, "sites": [["Fe", "2i", 0.1967, 0.252, 0.2074], ["P", "2i", 0.1732, 0.1265, 0.7316], ["O", "2i", 0.0736, 0.9534, 0.276], ["O", "2i", 0.0894, 0.352, 0.8683], ["O", "2i", 0.2457, 0.2597, 0.5031], ["O", "2i", 0.4222, 0.8663, 0.8543]], "relaxed_in": "r²SCAN+U (U = 2.5 eV on Fe)", "starting_structure": "a calculated one from the Alexandria database"}, "ground_state": {"method": "r²SCAN+U", "program": "dft", "energy_above_hull_meV_per_atom": 0, "magnetic_order": "antiferromagnetic"}, "notes_on_the_results": {"notes": ["By Löwdin's projections, O1's p orbital along the axis of Vzz holds 1.57 electrons, and the two across it 1.79 each on average; O3's p orbital along the axis of Vzz holds 1.57 electrons, and the two across it 1.79 each on average; O4's p orbital along the axis of Vzz holds 1.57 electrons, and the two across it 1.79 each on average. These counts move charge from anions to cations, so they compare only between sites with like neighbours, and to about 0.03 electron. In our tests such counts followed large changes of a gradient, but not always those of about 10%."]}, "run_times": {"this_property": ["r²SCAN+U single point with electric field gradients (24 atoms, 126 k-points, spin-polarised): 38 s on 16 vCPUs (Intel Xeon).", "r²SCAN+U single point (24 atoms, 126 k-points, spin-polarised): 49 s on 16 vCPUs (Intel Xeon).", "Together these used 23 vCPU-minutes."]}}